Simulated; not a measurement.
{"material": "amorphous Ga₀.₉Si₀.₁O₁.₁₃N₀.₂₈ on GaN", "family": "amorphous insulators on GaN and silicon carbide", "design": {"channel": "GaN", "host": "Ga", "guest": "Si", "share": 0.1, "nitrogen": 0.2}, "what": "one periodic stack of amorphous Ga₀.₉Si₀.₁O₁.₁₃N₀.₂₈ and GaN(0001), with two interfaces", "formula": "Ga172H18N138O72Si6", "method": "Quenched from the melt with the learned potential PET-MAD, and partly relaxed in r²SCAN with the channel's inner planes held. The barriers use this stack's line-up, HSE06 edges for the channel, and dielectric-dependent PBE0 edges for the vibrating glass. The channel is two mirrored halves, whose backs are capped with hydrogen and face each other across a gap.", "check_against_measurements": {"summary": "Barriers for holes were compared with 18 photoemission values from three groups, mostly of simple oxides on GaN. A change of insulator within one group's values was 0.63 eV off, against 1.03 eV for predicting no change, but among the metal oxides alone it was hardly better than predicting no change. Barriers for electrons failed the same check (1.6 eV off, no better than no change), and oxynitrides, the interface's own dipole and the other properties are unchecked.", "properties": {"barrier for holes": {"bar": "missed, with an error in a change of 0.63 eV, where 0.5 was allowed and predicting no change gives 1.03", "least_change_taken_as_resolved": "0.65 eV"}}, "failed": {"barrier for electrons": "an error in a change of 1.63 eV, against a bar of 0.50 and 1.60 for predicting no change"}}, "caveats": ["By our own rule, a cell is partly crystallised if its cations' strongest Bragg peak is over half a perfect crystal's. Glassy ones have 0.15 to 0.4 of it, and some lie between.", "The hybrid's gaps of these glasses can miss those of real films by about 2 eV either way. Silica's is 9.9 eV against a measured 8.9 (Afanas'ev and Stesmans, 2000), and MgO's barriers on GaN are 2.3 eV for holes and 0.1 for electrons, against a measured 1.2 and 2.8 (Supardan and colleagues, 2019)."], "caution": "Some of these results are doubtful; see the notes after them.", "against_photoemission": "This very pair wasn't compared. In the check's Ga₂O₃ on GaN, the insulator's conduction edge over the channel's valence edge is 0.38 eV below one group's measured value, and the barrier for holes is within 0.1 eV of one group's measured value. Nitrogen moves the valence edge, and this design may miss by another amount.", "quench_ps": 13.8, "partly_crystallised": false, "strongest_bragg_peak_of_the_cations": 0.401, "barriers_ev": {"electrons": 0.655, "holes": 0.152}, "r2scan_gap_at_one_k_point_ev": 1.1, "largest_force_left_ev_angstrom": 0.055, "structure_from_learned_potential": {"lattice_angstrom": [[9.567, 5.524, 0.0], [-9.567, 5.524, 0.0], [0.0, 0.0, 48.385]], "sites_fractional": [["Ga", 0.0008, 0.5016, 0.5811], ["Ga", 0.1645, 0.8311, 0.5774], ["Ga", 0.004, 0.0028, 0.5788], ["Ga", 0.1752, 0.3398, 0.5821], ["Ga", 0.3401, 0.6757, 0.5782], ["Ga", 0.3357, 0.1662, 0.5794], ["Ga", 0.5057, 0.5049, 0.579], ["Ga", 0.6729, 0.8395, 0.58], ["Ga", 0.5021, 0.0055, 0.578], ["Ga", 0.6693, 0.3423, 0.5795], ["Ga", 0.836, 0.6717, 0.5797], ["Ga", 0.8393, 0.1675, 0.5797], ["N", 0.1687, 0.6645, 0.5666], ["N", 0.3335, 0.9995, 0.5654], ["N", 0.1736, 0.1755, 0.5671], ["N", 0.3372, 0.5052, 0.5672], ["N", 0.5067, 0.8403, 0.5663], ["N", 0.4999, 0.3357, 0.5662], ["N", 0.67, 0.6724, 0.5667], ["N", 0.836, 0.0024, 0.5657], ["N", 0.6728, 0.1743, 0.5675], ["N", 0.8366, 0.5038, 0.5665], ["N", 0.9997, 0.8341, 0.5649], ["N", 0.0075, 0.3376, 0.5682], ["Ga", 0.1664, 0.6657, 0.526], ["Ga", 0.3331, 1.0, 0.5255], ["Ga", 0.1677, 0.1684, 0.5265], ["Ga", 0.3332, 0.4998, 0.5264], ["Ga", 0.5014, 0.8343, 0.5258], ["Ga", 0.4997, 0.3334, 0.526], ["Ga", 0.6676, 0.6679, 0.5262], ["Ga", 0.8336, 0.0001, 0.5259], ["Ga", 0.6681, 0.1682, 0.5264], ["Ga", 0.834, 0.5007, 0.5263], ["Ga", 0.9993, 0.8332, 0.5255], ["Ga", 0.0017, 0.3343, 0.527], ["N", 0.0, 0.5, 0.513], ["N", 0.1667, 0.8333, 0.513], ["N", 0.0, 0.0, 0.513], ["N", 0.1667, 0.3333, 0.513], ["N", 0.3333, 0.6667, 0.513], ["N", 0.3333, 0.1667, 0.513], ["N", 0.5, 0.5, 0.513], ["N", 0.6667, 0.8333, 0.513], ["N", 0.5, 0.0, 0.513], ["N", 0.6667, 0.3333, 0.513], ["N", 0.8333, 0.6667, 0.513], ["N", 0.8333, 0.1667, 0.513], ["Ga", 0.0, 0.5, 0.4725], ["Ga", 0.1667, 0.8333, 0.4725], ["Ga", 0.0, 0.0, 0.4725], ["Ga", 0.1667, 0.3333, 0.4725], ["Ga", 0.3333, 0.6667, 0.4725], ["Ga", 0.3333, 0.1667, 0.4725], ["Ga", 0.5, 0.5, 0.4725], ["Ga", 0.6667, 0.8333, 0.4725], ["Ga", 0.5, 0.0, 0.4725], ["Ga", 0.6667, 0.3333, 0.4725], ["Ga", 0.8333, 0.6667, 0.4725], ["Ga", 0.8333, 0.1667, 0.4725], ["N", 0.1667, 0.6667, 0.4593], ["N", 0.3333, 1.0, 0.4593], ["N", 0.1667, 0.1667, 0.4593], ["N", 0.3333, 0.5, 0.4593], ["N", 0.5, 0.8333, 0.4593], ["N", 0.5, 0.3333, 0.4593], ["N", 0.6667, 0.6667, 0.4593], ["N", 0.8333, 1.0, 0.4593], ["N", 0.6667, 0.1667, 0.4593], ["N", 0.8333, 0.5, 0.4593], ["N", 0.0, 0.8333, 0.4593], ["N", 1.0, 0.3333, 0.4593], ["Ga", 0.1667, 0.6667, 0.4189], ["Ga", 0.3333, 1.0, 0.4189], ["Ga", 0.1667, 0.1667, 0.4189], ["Ga", 0.3333, 0.5, 0.4189], ["Ga", 0.5, 0.8333, 0.4189], ["Ga", 0.5, 0.3333, 0.4189], ["Ga", 0.6667, 0.6667, 0.4189], ["Ga", 0.8333, 1.0, 0.4189], ["Ga", 0.6667, 0.1667, 0.4189], ["Ga", 0.8333, 0.5, 0.4189], ["Ga", 0.0, 0.8333, 0.4189], ["Ga", 1.0, 0.3333, 0.4189], ["N", 0.0, 0.5, 0.4056], ["N", 0.1667, 0.8333, 0.4056], ["N", 0.0, 0.0, 0.4056], ["N", 0.1667, 0.3333, 0.4056], ["N", 0.3333, 0.6667, 0.4056], ["N", 0.3333, 0.1667, 0.4056], ["N", 0.5, 0.5, 0.4056], ["N", 0.6667, 0.8333, 0.4056], ["N", 0.5, 0.0, 0.4056], ["N", 0.6667, 0.3333, 0.4056], ["N", 0.8333, 0.6667, 0.4056], ["N", 0.8333, 0.1667, 0.4056], ["Ga", 0.0, 0.5, 0.3652], ["Ga", 0.1667, 0.8333, 0.3652], ["Ga", 0.0, 0.0, 0.3652], ["Ga", 0.1667, 0.3333, 0.3652], ["Ga", 0.3333, 0.6667, 0.3652], ["Ga", 0.3333, 0.1667, 0.3652], ["Ga", 0.5, 0.5, 0.3652], ["Ga", 0.6667, 0.8333, 0.3652], ["Ga", 0.5, 0.0, 0.3652], ["Ga", 0.6667, 0.3333, 0.3652], ["Ga", 0.8333, 0.6667, 0.3652], ["Ga", 0.8333, 0.1667, 0.3652], ["N", 0.1667, 0.6667, 0.3519], ["N", 0.3333, 1.0, 0.3519], ["N", 0.1667, 0.1667, 0.3519], ["N", 0.3333, 0.5, 0.3519], ["N", 0.5, 0.8333, 0.3519], ["N", 0.5, 0.3333, 0.3519], ["N", 0.6667, 0.6667, 0.3519], ["N", 0.8333, 1.0, 0.3519], ["N", 0.6667, 0.1667, 0.3519], ["N", 0.8333, 0.5, 0.3519], ["N", 0.0, 0.8333, 0.3519], ["N", 1.0, 0.3333, 0.3519], ["H", 0.3333, 1.0, 0.3309], ["H", 0.1667, 0.1667, 0.3309], ["H", 0.3333, 0.5, 0.3309], ["H", 0.5, 0.8333, 0.3309], ["H", 0.6667, 0.6667, 0.3309], ["H", 0.6667, 0.1667, 0.3309], ["H", 0.8333, 0.5, 0.3309], ["H", 0.0, 0.8333, 0.3309], ["H", 1.0, 0.3333, 0.3309], ["Ga", 0.0027, 0.4999, 0.0006], ["Ga", 0.1671, 0.8336, 0.9992], ["Ga", 0.0024, 0.001, 0.0], ["Ga", 0.1675, 0.3298, 0.9982], ["Ga", 0.3347, 0.667, 0.0004], ["Ga", 0.3299, 0.164, 0.9993], ["Ga", 0.4993, 0.4987, 0.0013], ["Ga", 0.6665, 0.8328, 0.0002], ["Ga", 0.4989, 0.0005, 0.9994], ["Ga", 0.6651, 0.3323, 0.0001], ["Ga", 0.8344, 0.6668, 0.001], ["Ga", 0.8349, 0.1678, 0.0015], ["N", 0.1681, 0.6677, 0.0132], ["N", 0.3329, 0.9992, 0.0131], ["N", 0.1671, 0.1658, 0.0138], ["N", 0.3324, 0.4994, 0.0128], ["N", 0.501, 0.8345, 0.0131], ["N", 0.4981, 0.3307, 0.0133], ["N", 0.6665, 0.6669, 0.0137], ["N", 0.8332, 0.9996, 0.0131], ["N", 0.6665, 0.1662, 0.0132], ["N", 0.8335, 0.4982, 0.0134], ["N", 0.0013, 0.8334, 0.0136], ["N", 0.0016, 0.3333, 0.0134], ["Ga", 0.1669, 0.6672, 0.0536], ["Ga", 0.3332, 0.0, 0.0534], ["Ga", 0.167, 0.1669, 0.0536], ["Ga", 0.3326, 0.4995, 0.0534], ["Ga", 0.5003, 0.8338, 0.0536], ["Ga", 0.4995, 0.3324, 0.0536], ["Ga", 0.6668, 0.6669, 0.0539], ["Ga", 0.8336, 0.9998, 0.0537], ["Ga", 0.6664, 0.1665, 0.0537], ["Ga", 0.8334, 0.4996, 0.0537], ["Ga", 0.0007, 0.8337, 0.0537], ["Ga", 0.0009, 0.3336, 0.0536], ["N", 0.0, 0.5, 0.0669], ["N", 0.1667, 0.8333, 0.0669], ["N", 0.0, 0.0, 0.0669], ["N", 0.1667, 0.3333, 0.0669], ["N", 0.3333, 0.6667, 0.0669], ["N", 0.3333, 0.1667, 0.0669], ["N", 0.5, 0.5, 0.0669], ["N", 0.6667, 0.8333, 0.0669], ["N", 0.5, 0.0, 0.0669], ["N", 0.6667, 0.3333, 0.0669], ["N", 0.8333, 0.6667, 0.0669], ["N", 0.8333, 0.1667, 0.0669], ["Ga", 0.0, 0.5, 0.1074], ["Ga", 0.1667, 0.8333, 0.1074], ["Ga", 0.0, 0.0, 0.1074], ["Ga", 0.1667, 0.3333, 0.1074], ["Ga", 0.3333, 0.6667, 0.1074], ["Ga", 0.3333, 0.1667, 0.1074], ["Ga", 0.5, 0.5, 0.1074], ["Ga", 0.6667, 0.8333, 0.1074], ["Ga", 0.5, 0.0, 0.1074], ["Ga", 0.6667, 0.3333, 0.1074], ["Ga", 0.8333, 0.6667, 0.1074], ["Ga", 0.8333, 0.1667, 0.1074], ["N", 0.1667, 0.6667, 0.1206], ["N", 0.3333, 1.0, 0.1206], ["N", 0.1667, 0.1667, 0.1206], ["N", 0.3333, 0.5, 0.1206], ["N", 0.5, 0.8333, 0.1206], ["N", 0.5, 0.3333, 0.1206], ["N", 0.6667, 0.6667, 0.1206], ["N", 0.8333, 1.0, 0.1206], ["N", 0.6667, 0.1667, 0.1206], ["N", 0.8333, 0.5, 0.1206], ["N", 0.0, 0.8333, 0.1206], ["N", 1.0, 0.3333, 0.1206], ["Ga", 0.1667, 0.6667, 0.161], ["Ga", 0.3333, 1.0, 0.161], ["Ga", 0.1667, 0.1667, 0.161], ["Ga", 0.3333, 0.5, 0.161], ["Ga", 0.5, 0.8333, 0.161], ["Ga", 0.5, 0.3333, 0.161], ["Ga", 0.6667, 0.6667, 0.161], ["Ga", 0.8333, 1.0, 0.161], ["Ga", 0.6667, 0.1667, 0.161], ["Ga", 0.8333, 0.5, 0.161], ["Ga", 0.0, 0.8333, 0.161], ["Ga", 1.0, 0.3333, 0.161], ["N", 0.0, 0.5, 0.1743], ["N", 0.1667, 0.8333, 0.1743], ["N", 0.0, 0.0, 0.1743], ["N", 0.1667, 0.3333, 0.1743], ["N", 0.3333, 0.6667, 0.1743], ["N", 0.3333, 0.1667, 0.1743], ["N", 0.5, 0.5, 0.1743], ["N", 0.6667, 0.8333, 0.1743], ["N", 0.5, 0.0, 0.1743], ["N", 0.6667, 0.3333, 0.1743], ["N", 0.8333, 0.6667, 0.1743], ["N", 0.8333, 0.1667, 0.1743], ["Ga", 0.0, 0.5, 0.2147], ["Ga", 0.1667, 0.8333, 0.2147], ["Ga", 0.0, 0.0, 0.2147], ["Ga", 0.1667, 0.3333, 0.2147], ["Ga", 0.3333, 0.6667, 0.2147], ["Ga", 0.3333, 0.1667, 0.2147], ["Ga", 0.5, 0.5, 0.2147], ["Ga", 0.6667, 0.8333, 0.2147], ["Ga", 0.5, 0.0, 0.2147], ["Ga", 0.6667, 0.3333, 0.2147], ["Ga", 0.8333, 0.6667, 0.2147], ["Ga", 0.8333, 0.1667, 0.2147], ["N", 0.1667, 0.6667, 0.2279], ["N", 0.3333, 1.0, 0.2279], ["N", 0.1667, 0.1667, 0.2279], ["N", 0.3333, 0.5, 0.2279], ["N", 0.5, 0.8333, 0.2279], ["N", 0.5, 0.3333, 0.2279], ["N", 0.6667, 0.6667, 0.2279], ["N", 0.8333, 1.0, 0.2279], ["N", 0.6667, 0.1667, 0.2279], ["N", 0.8333, 0.5, 0.2279], ["N", 0.0, 0.8333, 0.2279], ["N", 1.0, 0.3333, 0.2279], ["H", 0.3333, 1.0, 0.249], ["H", 0.1667, 0.1667, 0.249], ["H", 0.3333, 0.5, 0.249], ["H", 0.5, 0.8333, 0.249], ["H", 0.6667, 0.6667, 0.249], ["H", 0.6667, 0.1667, 0.249], ["H", 0.8333, 0.5, 0.249], ["H", 0.0, 0.8333, 0.249], ["H", 1.0, 0.3333, 0.249], ["O", 0.8946, 0.5481, 0.7811], ["N", 0.0311, 0.3676, 0.9065], ["N", 0.529, 0.7375, 0.7714], ["N", 0.1712, 0.7059, 0.7715], ["Ga", 0.7509, 0.5804, 0.7828], ["Ga", 0.8648, 0.5901, 0.6996], ["N", 0.6645, 0.829, 0.9592], ["O", 0.9352, 0.2967, 0.7373], ["O", 0.9114, 0.781, 0.7023], ["O", 0.5166, 0.394, 0.6659], ["O", 0.7216, 0.186, 0.7038], ["Ga", 0.2247, 0.5196, 0.8931], ["O", 0.438, 0.2743, 0.7262], ["Ga", 0.5298, 0.8763, 0.6348], ["O", 0.5168, 0.8683, 0.9083], ["O", 0.3944, 0.5818, 0.6623], ["Ga", 0.9976, 0.8318, 0.947], ["O", 0.4771, 0.1307, 0.6723], ["N", 0.3288, 0.1646, 0.9592], ["Ga", 0.1701, 0.6699, 0.9463], ["Ga", 0.2582, 0.1329, 0.7473], ["O", 0.5201, 0.4998, 0.9628], ["O", 0.7146, 0.1804, 0.9097], ["O", 0.9603, 0.1076, 0.8592], ["O", 0.0884, 0.9262, 0.8622], ["N", 0.1243, 0.1227, 0.904], ["Ga", 0.0244, 0.7715, 0.8396], ["O", 0.7611, 0.8371, 0.8714], ["Ga", 0.5124, 0.1746, 0.6331], ["Ga", 0.2451, 0.3091, 0.8386], ["Ga", 0.7085, 0.2118, 0.838], ["Ga", 0.6278, 0.7027, 0.7436], ["O", 0.2275, 0.2915, 0.755], ["Si", 0.6234, 0.1184, 0.6763], ["Ga", 0.173, 0.8791, 0.7767], ["Ga", 0.6787, 0.5081, 0.6419], ["O", 0.6708, 0.6129, 0.8122], ["Ga", 0.3327, 0.0047, 0.9435], ["Ga", 0.9276, 0.3265, 0.6998], ["Ga", 0.4893, 0.5956, 0.8045], ["Ga", 0.495, 0.8598, 0.8407], ["Ga", 0.8665, 0.999, 0.634], ["Si", 0.5948, 0.384, 0.7387], ["N", 0.0065, 0.3114, 0.668], ["O", 0.2323, 0.5414, 0.7385], ["N", 0.0066, 0.5024, 0.9602], ["O", 0.218, 0.6714, 0.9091], ["O", 0.1081, 0.2305, 0.8113], ["O", 0.8528, 0.5496, 0.6623], ["Ga", 0.4996, 0.3291, 0.837], ["N", 0.013, 0.0032, 0.6164], ["O", 0.3024, 0.5403, 0.7947], ["O", 0.8711, 0.1667, 0.6176], ["Ga", 0.836, 0.4997, 0.9493], ["Ga", 0.2428, 0.0734, 0.8834], ["Si", 0.5066, 0.4896, 0.896], ["Ga", 0.0733, 0.9552, 0.6878], ["Ga", 0.3336, 0.6803, 0.7687], ["Ga", 0.5064, 0.539, 0.6834], ["O", 0.3863, 0.6928, 0.6173], ["O", 0.1851, 0.3919, 0.8635], ["O", 0.8864, 0.954, 0.6721], ["Ga", 0.5137, 0.1001, 0.7905], ["Ga", 0.1594, 0.9903, 0.6321], ["Ga", 0.6886, 0.6909, 0.8477], ["O", 0.4983, 0.9289, 0.8056], ["Ga", 0.8578, 0.3536, 0.8943], ["O", 0.7036, 0.8307, 0.7148], ["N", 0.8262, 0.9617, 0.7976], ["O", 0.4054, 0.4033, 0.8171], ["O", 0.7996, 0.7351, 0.7598], ["Si", 0.7848, 0.8098, 0.6899], ["Ga", 0.926, 0.8962, 0.7798], ["Ga", 0.3456, 0.8519, 0.8926], ["O", 0.8156, 0.195, 0.8121], ["N", 0.8347, 0.6647, 0.9612], ["N", 0.1666, 0.8339, 0.9585], ["O", 0.5631, 0.4931, 0.8641], ["O", 0.2232, 0.0646, 0.71], ["N", 0.1562, 0.3133, 0.9599], ["Ga", 0.9012, 0.3223, 0.6388], ["O", 0.6838, 0.8746, 0.6193], ["Ga", 0.1617, 0.1619, 0.943], ["Ga", 0.0278, 0.3515, 0.9455], ["O", 0.8491, 0.6596, 0.8562], ["Si", 0.0424, 0.5849, 0.7958], ["Ga", 0.3032, 0.4286, 0.7278], ["N", 0.9981, 0.9955, 0.9603], ["Ga", 0.1658, 0.3642, 0.7848], ["O", 0.5101, 0.5334, 0.6173], ["N", 0.6656, 0.3321, 0.9594], ["O", 0.8499, 0.5046, 0.911], ["Ga", 0.0495, 0.5049, 0.7458], ["Ga", 0.6493, 0.9254, 0.7863], ["Ga", 0.1615, 0.2921, 0.6623], ["O", 0.4867, 0.5624, 0.7203], ["O", 0.0875, 0.9697, 0.7576], ["O", 0.8072, 0.3572, 0.8603], ["O", 0.3239, 0.2126, 0.8555], ["O", 0.5365, 0.7182, 0.8347], ["O", 0.1947, 0.1378, 0.662], ["O", 0.0936, 0.8528, 0.6606], ["O", 0.3385, 0.6902, 0.9615], ["O", 0.6578, 0.2982, 0.7537], ["O", 0.6356, 0.0261, 0.8575], ["Ga", 0.9874, 0.6795, 0.6364], ["Ga", 0.7441, 0.2023, 0.7445], ["O", 0.6305, 0.3491, 0.6172], ["O", 0.5023, 0.0089, 0.6166], ["Ga", 0.8306, 0.6426, 0.8937], ["O", 0.3378, 0.1297, 0.6173], ["O", 0.3418, 0.0514, 0.7718], ["O", 0.584, 0.4796, 0.7631], ["O", 0.8283, 0.162, 0.9612], ["Ga", 0.5041, 0.8385, 0.9461], ["N", 0.5672, 0.227, 0.8197], ["Si", 0.38, 0.5475, 0.6302], ["O", 0.1393, 0.8114, 0.6146], ["O", 0.0422, 0.4408, 0.7835], ["O", 0.2822, 0.3472, 0.6933], ["O", 0.7131, 0.2272, 0.6515], ["O", 0.9455, 0.8118, 0.9102], ["O", 0.0322, 0.8411, 0.8035], ["O", 0.8404, 0.0215, 0.9102], ["O", 0.4651, 0.3424, 0.9104], ["O", 0.6844, 0.6762, 0.6702], ["Ga", 0.9134, 0.1124, 0.8222], ["O", 0.6576, 0.6089, 0.911], ["O", 0.3311, 0.7886, 0.8582], ["O", 0.6244, 0.0529, 0.7639], ["O", 0.5816, 0.9585, 0.669], ["O", 0.3974, 0.5431, 0.9011], ["O", 0.9746, 0.5173, 0.7118], ["Ga", 0.4933, 0.3298, 0.9471], ["Ga", 0.3673, 0.2211, 0.6878], ["Ga", 0.8367, 0.9967, 0.9475], ["Ga", 0.9447, 0.9502, 0.8839], ["Ga", 0.6861, 0.0045, 0.8921], ["O", 0.6933, 0.4836, 0.7141], ["O", 0.9779, 0.4943, 0.6196], ["O", 0.8209, 0.6495, 0.6178], ["N", 0.5006, 0.0033, 0.9592], ["Ga", 0.6635, 0.1672, 0.946], ["N", 0.3304, 0.0003, 0.9051], ["Ga", 0.0604, 0.2344, 0.8869], ["O", 0.0663, 0.6367, 0.8269], ["O", 0.2314, 0.3974, 0.623], ["Ga", 0.6697, 0.664, 0.9482]]}, "structure_after_r2scan": {"lattice_angstrom": [[9.567, 5.524, 0.0], [-9.567, 5.524, 0.0], [0.0, 0.0, 48.385]], "sites_fractional": [["Ga", 0.9983, 0.5002, 0.5815], ["Ga", 0.1629, 0.8303, 0.5778], ["Ga", 0.0015, 0.0016, 0.579], ["Ga", 0.173, 0.3389, 0.5824], ["Ga", 0.338, 0.6742, 0.5784], ["Ga", 0.3335, 0.1654, 0.5797], ["Ga", 0.5035, 0.504, 0.5792], ["Ga", 0.6708, 0.8389, 0.5801], ["Ga", 0.4999, 0.0047, 0.5783], ["Ga", 0.6672, 0.3418, 0.5799], ["Ga", 0.8341, 0.671, 0.5799], ["Ga", 0.8372, 0.1667, 0.58], ["N", 0.1668, 0.6634, 0.5668], ["N", 0.3316, 0.9988, 0.5655], ["N", 0.1716, 0.1743, 0.5672], ["N", 0.3354, 0.5044, 0.5671], ["N", 0.5044, 0.8394, 0.5664], ["N", 0.4978, 0.335, 0.5663], ["N", 0.668, 0.6717, 0.5667], ["N", 0.834, 0.002, 0.5658], ["N", 0.6708, 0.1737, 0.5676], ["N", 0.8348, 0.5032, 0.5666], ["N", 0.9983, 0.8333, 0.565], ["N", 0.0053, 0.3367, 0.5682], ["Ga", 0.166, 0.6656, 0.5263], ["Ga", 0.3328, 0.9999, 0.5257], ["Ga", 0.1676, 0.1684, 0.5267], ["Ga", 0.3329, 0.4996, 0.5264], ["Ga", 0.5012, 0.8343, 0.526], ["Ga", 0.4994, 0.3333, 0.5261], ["Ga", 0.6675, 0.6678, 0.5263], ["Ga", 0.8334, 0.0001, 0.526], ["Ga", 0.6679, 0.1683, 0.5266], ["Ga", 0.8338, 0.5006, 0.5264], ["Ga", 0.9991, 0.8331, 0.5257], ["Ga", 0.0015, 0.3342, 0.5271], ["N", 0.0, 0.5, 0.513], ["N", 0.1667, 0.8333, 0.513], ["N", 0.0, 0.0, 0.513], ["N", 0.1667, 0.3333, 0.513], ["N", 0.3333, 0.6667, 0.513], ["N", 0.3333, 0.1667, 0.513], ["N", 0.5, 0.5, 0.513], ["N", 0.6667, 0.8333, 0.513], ["N", 0.5, 0.0, 0.513], ["N", 0.6667, 0.3333, 0.513], ["N", 0.8333, 0.6667, 0.513], ["N", 0.8333, 0.1667, 0.513], ["Ga", 0.0, 0.5, 0.4725], ["Ga", 0.1667, 0.8333, 0.4725], ["Ga", 0.0, 0.0, 0.4725], ["Ga", 0.1667, 0.3333, 0.4725], ["Ga", 0.3333, 0.6667, 0.4725], ["Ga", 0.3333, 0.1667, 0.4725], ["Ga", 0.5, 0.5, 0.4725], ["Ga", 0.6667, 0.8333, 0.4725], ["Ga", 0.5, 0.0, 0.4725], ["Ga", 0.6667, 0.3333, 0.4725], ["Ga", 0.8333, 0.6667, 0.4725], ["Ga", 0.8333, 0.1667, 0.4725], ["N", 0.1667, 0.6667, 0.4593], ["N", 0.3333, 1.0, 0.4593], ["N", 0.1667, 0.1667, 0.4593], ["N", 0.3333, 0.5, 0.4593], ["N", 0.5, 0.8333, 0.4593], ["N", 0.5, 0.3333, 0.4593], ["N", 0.6667, 0.6667, 0.4593], ["N", 0.8333, 1.0, 0.4593], ["N", 0.6667, 0.1667, 0.4593], ["N", 0.8333, 0.5, 0.4593], ["N", 0.0, 0.8333, 0.4593], ["N", 1.0, 0.3333, 0.4593], ["Ga", 0.1667, 0.6667, 0.4189], ["Ga", 0.3333, 1.0, 0.4189], ["Ga", 0.1667, 0.1667, 0.4189], ["Ga", 0.3333, 0.5, 0.4189], ["Ga", 0.5, 0.8333, 0.4189], ["Ga", 0.5, 0.3333, 0.4189], ["Ga", 0.6667, 0.6667, 0.4189], ["Ga", 0.8333, 1.0, 0.4189], ["Ga", 0.6667, 0.1667, 0.4189], ["Ga", 0.8333, 0.5, 0.4189], ["Ga", 0.0, 0.8333, 0.4189], ["Ga", 1.0, 0.3333, 0.4189], ["N", 0.0, 0.5, 0.4056], ["N", 0.1667, 0.8333, 0.4056], ["N", 0.0, 0.0, 0.4056], ["N", 0.1667, 0.3333, 0.4056], ["N", 0.3333, 0.6667, 0.4056], ["N", 0.3333, 0.1667, 0.4056], ["N", 0.5, 0.5, 0.4056], ["N", 0.6667, 0.8333, 0.4056], ["N", 0.5, 0.0, 0.4056], ["N", 0.6667, 0.3333, 0.4056], ["N", 0.8333, 0.6667, 0.4056], ["N", 0.8333, 0.1667, 0.4056], ["Ga", 0.0, 0.5, 0.3652], ["Ga", 0.1667, 0.8333, 0.3652], ["Ga", 0.0, 0.0, 0.3652], ["Ga", 0.1667, 0.3333, 0.3652], ["Ga", 0.3333, 0.6667, 0.3652], ["Ga", 0.3333, 0.1667, 0.3652], ["Ga", 0.5, 0.5, 0.3652], ["Ga", 0.6667, 0.8333, 0.3652], ["Ga", 0.5, 0.0, 0.3652], ["Ga", 0.6667, 0.3333, 0.3652], ["Ga", 0.8333, 0.6667, 0.3652], ["Ga", 0.8333, 0.1667, 0.3652], ["N", 0.1667, 0.6667, 0.3519], ["N", 0.3333, 1.0, 0.3519], ["N", 0.1667, 0.1667, 0.3519], ["N", 0.3333, 0.5, 0.3519], ["N", 0.5, 0.8333, 0.3519], ["N", 0.5, 0.3333, 0.3519], ["N", 0.6667, 0.6667, 0.3519], ["N", 0.8333, 1.0, 0.3519], ["N", 0.6667, 0.1667, 0.3519], ["N", 0.8333, 0.5, 0.3519], ["N", 0.0, 0.8333, 0.3519], ["N", 1.0, 0.3333, 0.3519], ["H", 0.3333, 1.0, 0.3309], ["H", 0.1667, 0.1667, 0.3309], ["H", 0.3333, 0.5, 0.3309], ["H", 0.5, 0.8333, 0.3309], ["H", 0.6667, 0.6667, 0.3309], ["H", 0.6667, 0.1667, 0.3309], ["H", 0.8333, 0.5, 0.3309], ["H", 0.0, 0.8333, 0.3309], ["H", 1.0, 0.3333, 0.3309], ["Ga", 0.0006, 0.4966, 0.0005], ["Ga", 0.1651, 0.8304, 0.999], ["Ga", 0.0007, 0.9979, 0.9999], ["Ga", 0.1652, 0.3267, 0.9979], ["Ga", 0.3331, 0.6647, 0.0005], ["Ga", 0.3281, 0.161, 0.9991], ["Ga", 0.4977, 0.4957, 0.0012], ["Ga", 0.6646, 0.8295, 0.0001], ["Ga", 0.4975, 0.9976, 0.9991], ["Ga", 0.6632, 0.3289, 0.9999], ["Ga", 0.8325, 0.6635, 0.0009], ["Ga", 0.8332, 0.165, 0.0013], ["N", 0.1663, 0.6649, 0.0133], ["N", 0.3314, 0.9964, 0.013], ["N", 0.1656, 0.1633, 0.0137], ["N", 0.331, 0.4968, 0.0127], ["N", 0.4998, 0.8322, 0.0132], ["N", 0.4966, 0.328, 0.0133], ["N", 0.6651, 0.664, 0.0137], ["N", 0.8318, 0.9969, 0.0131], ["N", 0.665, 0.1634, 0.0132], ["N", 0.8317, 0.4954, 0.0134], ["N", 0.9997, 0.8305, 0.0135], ["N", 0.0, 0.3305, 0.0134], ["Ga", 0.1666, 0.667, 0.0535], ["Ga", 0.333, 0.9997, 0.0532], ["Ga", 0.1668, 0.1666, 0.0534], ["Ga", 0.3324, 0.4992, 0.0533], ["Ga", 0.5001, 0.8336, 0.0535], ["Ga", 0.4993, 0.3321, 0.0535], ["Ga", 0.6666, 0.6666, 0.0538], ["Ga", 0.8335, 0.9995, 0.0536], ["Ga", 0.6662, 0.1662, 0.0535], ["Ga", 0.8331, 0.4992, 0.0536], ["Ga", 0.0005, 0.8334, 0.0535], ["Ga", 0.0007, 0.3332, 0.0535], ["N", 0.0, 0.5, 0.0669], ["N", 0.1667, 0.8333, 0.0669], ["N", 0.0, 0.0, 0.0669], ["N", 0.1667, 0.3333, 0.0669], ["N", 0.3333, 0.6667, 0.0669], ["N", 0.3333, 0.1667, 0.0669], ["N", 0.5, 0.5, 0.0669], ["N", 0.6667, 0.8333, 0.0669], ["N", 0.5, 0.0, 0.0669], ["N", 0.6667, 0.3333, 0.0669], ["N", 0.8333, 0.6667, 0.0669], ["N", 0.8333, 0.1667, 0.0669], ["Ga", 0.0, 0.5, 0.1074], ["Ga", 0.1667, 0.8333, 0.1074], ["Ga", 0.0, 0.0, 0.1074], ["Ga", 0.1667, 0.3333, 0.1074], ["Ga", 0.3333, 0.6667, 0.1074], ["Ga", 0.3333, 0.1667, 0.1074], ["Ga", 0.5, 0.5, 0.1074], ["Ga", 0.6667, 0.8333, 0.1074], ["Ga", 0.5, 0.0, 0.1074], ["Ga", 0.6667, 0.3333, 0.1074], ["Ga", 0.8333, 0.6667, 0.1074], ["Ga", 0.8333, 0.1667, 0.1074], ["N", 0.1667, 0.6667, 0.1206], ["N", 0.3333, 1.0, 0.1206], ["N", 0.1667, 0.1667, 0.1206], ["N", 0.3333, 0.5, 0.1206], ["N", 0.5, 0.8333, 0.1206], ["N", 0.5, 0.3333, 0.1206], ["N", 0.6667, 0.6667, 0.1206], ["N", 0.8333, 1.0, 0.1206], ["N", 0.6667, 0.1667, 0.1206], ["N", 0.8333, 0.5, 0.1206], ["N", 0.0, 0.8333, 0.1206], ["N", 1.0, 0.3333, 0.1206], ["Ga", 0.1667, 0.6667, 0.161], ["Ga", 0.3333, 1.0, 0.161], ["Ga", 0.1667, 0.1667, 0.161], ["Ga", 0.3333, 0.5, 0.161], ["Ga", 0.5, 0.8333, 0.161], ["Ga", 0.5, 0.3333, 0.161], ["Ga", 0.6667, 0.6667, 0.161], ["Ga", 0.8333, 1.0, 0.161], ["Ga", 0.6667, 0.1667, 0.161], ["Ga", 0.8333, 0.5, 0.161], ["Ga", 0.0, 0.8333, 0.161], ["Ga", 1.0, 0.3333, 0.161], ["N", 0.0, 0.5, 0.1743], ["N", 0.1667, 0.8333, 0.1743], ["N", 0.0, 0.0, 0.1743], ["N", 0.1667, 0.3333, 0.1743], ["N", 0.3333, 0.6667, 0.1743], ["N", 0.3333, 0.1667, 0.1743], ["N", 0.5, 0.5, 0.1743], ["N", 0.6667, 0.8333, 0.1743], ["N", 0.5, 0.0, 0.1743], ["N", 0.6667, 0.3333, 0.1743], ["N", 0.8333, 0.6667, 0.1743], ["N", 0.8333, 0.1667, 0.1743], ["Ga", 0.0, 0.5, 0.2147], ["Ga", 0.1667, 0.8333, 0.2147], ["Ga", 0.0, 0.0, 0.2147], ["Ga", 0.1667, 0.3333, 0.2147], ["Ga", 0.3333, 0.6667, 0.2147], ["Ga", 0.3333, 0.1667, 0.2147], ["Ga", 0.5, 0.5, 0.2147], ["Ga", 0.6667, 0.8333, 0.2147], ["Ga", 0.5, 0.0, 0.2147], ["Ga", 0.6667, 0.3333, 0.2147], ["Ga", 0.8333, 0.6667, 0.2147], ["Ga", 0.8333, 0.1667, 0.2147], ["N", 0.1667, 0.6667, 0.2279], ["N", 0.3333, 1.0, 0.2279], ["N", 0.1667, 0.1667, 0.2279], ["N", 0.3333, 0.5, 0.2279], ["N", 0.5, 0.8333, 0.2279], ["N", 0.5, 0.3333, 0.2279], ["N", 0.6667, 0.6667, 0.2279], ["N", 0.8333, 1.0, 0.2279], ["N", 0.6667, 0.1667, 0.2279], ["N", 0.8333, 0.5, 0.2279], ["N", 0.0, 0.8333, 0.2279], ["N", 1.0, 0.3333, 0.2279], ["H", 0.3333, 1.0, 0.249], ["H", 0.1667, 0.1667, 0.249], ["H", 0.3333, 0.5, 0.249], ["H", 0.5, 0.8333, 0.249], ["H", 0.6667, 0.6667, 0.249], ["H", 0.6667, 0.1667, 0.249], ["H", 0.8333, 0.5, 0.249], ["H", 0.0, 0.8333, 0.249], ["H", 1.0, 0.3333, 0.249], ["O", 0.8843, 0.5449, 0.7813], ["N", 0.0231, 0.3599, 0.906], ["N", 0.5171, 0.73, 0.7712], ["N", 0.1577, 0.697, 0.7714], ["Ga", 0.7397, 0.5753, 0.7824], ["Ga", 0.854, 0.5848, 0.6997], ["N", 0.6611, 0.8235, 0.9594], ["O", 0.9272, 0.2912, 0.7379], ["O", 0.9023, 0.7765, 0.702], ["O", 0.5082, 0.3885, 0.6656], ["O", 0.7137, 0.179, 0.704], ["Ga", 0.214, 0.511, 0.8924], ["O", 0.431, 0.2683, 0.726], ["Ga", 0.5249, 0.874, 0.6347], ["O", 0.5115, 0.8537, 0.9079], ["O", 0.3849, 0.5726, 0.6625], ["Ga", 0.9929, 0.826, 0.9467], ["O", 0.4693, 0.1254, 0.6725], ["N", 0.3254, 0.1595, 0.9591], ["Ga", 0.1656, 0.6633, 0.9463], ["Ga", 0.2468, 0.1263, 0.7476], ["O", 0.5173, 0.4942, 0.9628], ["O", 0.7098, 0.1738, 0.9095], ["O", 0.9459, 0.096, 0.8595], ["O", 0.0805, 0.9203, 0.8623], ["N", 0.1195, 0.1169, 0.9037], ["Ga", 0.014, 0.7673, 0.8393], ["O", 0.745, 0.8336, 0.8719], ["Ga", 0.5084, 0.1747, 0.6337], ["Ga", 0.2355, 0.3, 0.8382], ["Ga", 0.6946, 0.2002, 0.839], ["Ga", 0.6164, 0.6963, 0.7434], ["O", 0.2166, 0.2839, 0.7551], ["Si", 0.6157, 0.1135, 0.6765], ["Ga", 0.1584, 0.8704, 0.776], ["Ga", 0.6724, 0.5077, 0.6421], ["O", 0.6599, 0.607, 0.812], ["Ga", 0.3288, 0.9989, 0.9433], ["Ga", 0.9182, 0.3211, 0.7006], ["Ga", 0.4775, 0.5863, 0.8041], ["Ga", 0.4776, 0.8475, 0.84], ["Ga", 0.8616, 0.9975, 0.6343], ["Si", 0.5875, 0.3829, 0.7379], ["N", 0.9987, 0.3069, 0.6687], ["O", 0.2193, 0.5344, 0.7383], ["N", 0.0023, 0.4962, 0.9603], ["O", 0.2132, 0.6639, 0.9095], ["O", 0.0961, 0.2201, 0.8111], ["O", 0.8455, 0.5471, 0.6623], ["Ga", 0.4904, 0.322, 0.8369], ["N", 0.0073, 0.0, 0.6166], ["O", 0.2907, 0.5309, 0.7942], ["O", 0.866, 0.1649, 0.6179], ["Ga", 0.8324, 0.4939, 0.949], ["Ga", 0.2381, 0.0672, 0.8833], ["Si", 0.4978, 0.4814, 0.8958], ["Ga", 0.0642, 0.9488, 0.6883], ["Ga", 0.3215, 0.6723, 0.7687], ["Ga", 0.4989, 0.5322, 0.684], ["O", 0.3823, 0.6899, 0.6175], ["O", 0.1748, 0.3831, 0.8627], ["O", 0.8774, 0.9492, 0.6719], ["Ga", 0.4966, 0.0874, 0.7914], ["Ga", 0.1542, 0.9887, 0.6325], ["Ga", 0.6738, 0.6828, 0.8477], ["O", 0.4789, 0.9146, 0.805], ["Ga", 0.8456, 0.3408, 0.8941], ["O", 0.6929, 0.8234, 0.7143], ["N", 0.8112, 0.9517, 0.798], ["O", 0.3954, 0.3944, 0.8166], ["O", 0.7889, 0.7296, 0.7593], ["Si", 0.7751, 0.804, 0.6895], ["Ga", 0.9133, 0.89, 0.7797], ["Ga", 0.3419, 0.8439, 0.8928], ["O", 0.8059, 0.1897, 0.8132], ["N", 0.8305, 0.6587, 0.9611], ["N", 0.1619, 0.8279, 0.9585], ["O", 0.5542, 0.4861, 0.8639], ["O", 0.2136, 0.0588, 0.7102], ["N", 0.1502, 0.3075, 0.9596], ["Ga", 0.8952, 0.3197, 0.6394], ["O", 0.6794, 0.8741, 0.6191], ["Ga", 0.1579, 0.1572, 0.9427], ["Ga", 0.0191, 0.3426, 0.945], ["O", 0.8377, 0.6626, 0.8564], ["Si", 0.0301, 0.578, 0.7961], ["Ga", 0.2914, 0.4226, 0.7282], ["N", 0.9943, 0.9899, 0.9603], ["Ga", 0.1512, 0.3551, 0.785], ["O", 0.5052, 0.5308, 0.6174], ["N", 0.662, 0.3262, 0.9594], ["O", 0.8476, 0.5, 0.9107], ["Ga", 0.0386, 0.5013, 0.7465], ["Ga", 0.6357, 0.9173, 0.7859], ["Ga", 0.1538, 0.2878, 0.6631], ["O", 0.4734, 0.5574, 0.7203], ["O", 0.0746, 0.9625, 0.757], ["O", 0.7894, 0.3507, 0.8606], ["O", 0.3159, 0.2068, 0.8556], ["O", 0.5217, 0.7068, 0.8348], ["O", 0.1876, 0.1337, 0.662], ["O", 0.0862, 0.849, 0.6607], ["O", 0.3353, 0.6871, 0.9619], ["O", 0.6642, 0.3083, 0.7516], ["O", 0.6213, 0.0098, 0.8571], ["Ga", 0.9816, 0.6785, 0.6369], ["Ga", 0.7356, 0.1975, 0.7451], ["O", 0.6269, 0.3486, 0.6173], ["O", 0.498, 0.0077, 0.6168], ["Ga", 0.8219, 0.6325, 0.8936], ["O", 0.3335, 0.1281, 0.6176], ["O", 0.3286, 0.043, 0.7717], ["O", 0.5731, 0.4745, 0.7626], ["O", 0.8258, 0.1574, 0.9614], ["Ga", 0.5012, 0.8333, 0.9458], ["N", 0.5527, 0.2139, 0.8203], ["Si", 0.3743, 0.5433, 0.6304], ["O", 0.135, 0.8098, 0.6148], ["O", 0.03, 0.434, 0.7842], ["O", 0.2729, 0.34, 0.6938], ["O", 0.7059, 0.2238, 0.6519], ["O", 0.9345, 0.8031, 0.9102], ["O", 0.0214, 0.8374, 0.8034], ["O", 0.8355, 0.0123, 0.9104], ["O", 0.4618, 0.3362, 0.9103], ["O", 0.6747, 0.6709, 0.6695], ["Ga", 0.9016, 0.1043, 0.8223], ["O", 0.6495, 0.6028, 0.9106], ["O", 0.3173, 0.7742, 0.8587], ["O", 0.6129, 0.0504, 0.7645], ["O", 0.575, 0.9539, 0.6688], ["O", 0.3856, 0.5306, 0.9006], ["O", 0.9602, 0.5102, 0.7124], ["Ga", 0.4905, 0.3237, 0.9469], ["Ga", 0.3584, 0.215, 0.6882], ["Ga", 0.833, 0.9923, 0.9475], ["Ga", 0.9414, 0.9446, 0.8847], ["Ga", 0.6812, 0.9569, 0.8879], ["O", 0.6783, 0.4877, 0.7129], ["O", 0.9728, 0.491, 0.6199], ["O", 0.8168, 0.6495, 0.6179], ["N", 0.4973, 0.9976, 0.959], ["Ga", 0.6589, 0.161, 0.9448], ["N", 0.3243, 0.9918, 0.9048], ["Ga", 0.0524, 0.2269, 0.8864], ["O", 0.054, 0.6308, 0.8272], ["O", 0.2258, 0.3951, 0.6226], ["Ga", 0.666, 0.6584, 0.9479]]}, "definitions": "The barrier for holes is the channel's valence edge less the insulator's, and that for electrons is the insulator's conduction edge less the channel's. By our own rule, the glass's valence edge passes over one filled level for every 20 anions, which in oxides usually puts it 0.2 to 0.7 eV under the highest, and with nitrogen can put it further. Its conduction edge passes over up to as many empty levels that are spread over fewer than ten atoms.", "notes_on_the_results": {"known_limit": "Against 12 measured cases on GaN and SiC, ten of this method's conduction edges were within about 0.8 eV, as often high as low. MgO's was about 3 eV too low, and that of an oxide of Al and Ti 1.5 eV too high. So a change in the barrier for electrons between insulators was no better than predicting none. "}, "run_times": ["r²SCAN and HSE06 on the channel's crystal (4 atoms): 11 s on 16 vCPUs (Intel Xeon).", "melt, quench and vibrations of the glass with PET-MAD, 6 runs (125 atoms): 1,609 to 3,774 s each on 4 vCPUs (AMD EPYC, Intel Xeon).", "r²SCAN relaxation of the glass in the DFT code, 6 runs (125 atoms): 182 to 498 s each on 16 vCPUs (AMD EPYC, Intel Xeon).", "levels of the glass in the DFT code, once with HSE06 and twice with dielectric-dependent PBE0, 6 runs (125 atoms): 555 to 906 s each on 16 vCPUs (AMD EPYC, Intel Xeon).", "melt and quench of the insulator on the channel with PET-MAD, 10 runs (316 atoms): 1,056 to 1,974 s each on 16 vCPUs (AMD EPYC, Intel Xeon).", "r²SCAN relaxation of the stack in the DFT code, 10 runs (406 atoms): 410 to 877 s each on 16 vCPUs (AMD EPYC, Intel Xeon)."]}